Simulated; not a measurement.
{"step": "CHCCHCCH* → CHCCHCC* + H*", "face": "CoAl(110)", "about": "Part of a network of reactions for the thermal atomic layer deposition of CoAl on itself. The slab was cut from the crystal at rev-vdW-DF2's lattice (a = 2.839 Å), and is 6.2 Å thick, with its lowest 50% of atoms held and Al and Co outermost. It's the face that NiAl and RhAl have lowest in rev-vdW-DF2, and its surface energy is 5% above that of CoAl's own lowest, (210), at the middle of the film's range of chemical potentials. In rev-vdW-DF2's tests of this slab with Cl, CO and an adatom, a finer k-mesh than the energies' moved an energy of adsorption by up to 0.02 eV (0.8%), a wider cell (where the site was the same) by 0.006 eV (0.3%), and more held layers by 0.04 eV (1.9%), where the percentages are of those energies' mean size. The clean slab has no moment in rev-vdW-DF2, but r²SCAN+rVV10 has a magnetic state that is 41 meV an atom lower, which isn't used.", "method": "Plane-wave PAW DFT in our DFT code. rev-vdW-DF2 made the structures and vibrations, from starts that learned potentials proposed, and r²SCAN+rVV10, optB88-vdW and RPBE are single points on those structures. optB88-vdW is close kin to rev-vdW-DF2, so their agreement shows little, and RPBE has no dispersion, so it binds large fragments too weakly. A star marks what is adsorbed. Each fragment is alone in its cell on a clean face, where a film that grows is crowded and rough. Energies are electronic, with no zero-point energy unless they say so. The slab is Al32Co32, with its lowest 32 atoms held, in a cell of 0.91 nm² by 22.5 Å, with a dipole correction. Its k-mesh is 2×2 shifted for structures and 3×3 shifted for energies, which are extrapolated from a Gaussian smearing of 0.2 eV. Each energy had a search for lower electronic states. rev-vdW-DF2's also tested for a magnet, and the other methods have spin only where it found one. Wavenumbers are with the slab held still, so by the reduced mass the stretch of a bond to one of its atoms is too low, by up to about half where that atom is much the lighter. Reactants and products are each at their lowest found, and apart, from runs that aren't among those timed here. Atoms count as bonded within 1.22 times the sum of their covalent radii plus 0.1 Å, and hollows of different stacking aren't told apart.", "search": "The learned potential PET-MAD began 18 scans and 40 guesses with the bonds half made, and refined the lowest, which it also tried at 24 other places. Another learned potential climbed from 32 copies of the lowest tops. DFT tried 2 of the lowest paths, and a lower one may exist. Moves between sites and conformers are taken to be faster than the step. One calculator jumped between all these structures, which is the likely cause of any warning on its trajectory's energy.", "known_errors": ["Against 15 barriers of small molecules on Ru, Rh, Ir and NiAl, derived from measurements (three are those of functionals that match molecular beams, one of them RPBE), the mean absolute error was 0.41 eV (46% of the mean size) in rev-vdW-DF2, 0.50 (55%) in r²SCAN+rVV10, 0.35 (39%) in optB88-vdW and 0.16 (18%) in RPBE. On average rev-vdW-DF2 put the 7 from the gas 0.56 eV (77%) too low, the 5 splittings on the surface 0.29 eV (31%) too low and the 3 recombinations 0.28 eV (22%) too high. In rev-vdW-DF2, 29 differences between them of over 0.2 eV (0.87 on average) were 58% off, and 86% had the right sign. So rev-vdW-DF2 missed our pass mark (0.2 eV and 25%, with differences under 50% off and 85% right in sign). RPBE met it. Trends between faces are barely tested. No measured case had a halogen, a precursor or a large ligand, or was on Mo or a silicide.", "A random 162 steps were searched again on PET-MAD alone, about three times as hard and from another seed. In rev-vdW-DF2 its top was over 0.1 eV lower (about 14% of a typical barrier) in 24, and that much higher in 11. Only 10 of the lower ones were converged saddles that lead to the products, and those were at most 0.5 eV lower.", "As a test of the program alone, VASP made r²SCAN+rVV10 single points on the same structures for 1099 steps of smaller fragments without spin. Its barriers differed from our DFT code's by a mean 0.004 eV (0.6% of their mean size), and by at most 0.03."], "outcome": "The top is a saddle that was converged on DFT's forces, with a negative curvature along its mode. DFT relaxations from its two sides gave the structures before and after it. Those could stop at 0.05 eV/Å, so either may be a shelf and no true minimum.", "top_above_the_reactants_eV": {"rev-vdW-DF2": 0.84, "r²SCAN+rVV10": 0.86, "optB88-vdW": 0.87, "RPBE": 0.88, "range": "0.04 eV, 5% of their mean size (0.03 eV without RPBE)"}, "reaction_energy_eV": {"rev-vdW-DF2": -0.05, "r²SCAN+rVV10": -0.09, "optB88-vdW": -0.03, "RPBE": -0.02, "range": "0.07 eV, of values near zero (0.06 eV without RPBE)", "signs": "too near zero to tell"}, "rates": {"about": "By transition-state theory, at kT/h over the highest in free energy of the top and the two sides, with no tunnelling, diffusion or count of equivalent paths. Where two fragments meet, a constant is per site, and is to be multiplied by both coverages. The adsorbate's atoms vibrate harmonically on a rigid slab, with imaginary modes and those under 50 cm⁻¹ raised to that, which understates the entropy of what is loosely bound.", "°C": [200, 300, 400], "forward": {"rev-vdW-DF2_zero_point_change_to_the_top_eV": -0.14, "rev-vdW-DF2_prefactor_over_the_top_at_300_°C_per_s": "1.2e+13", "log10_rate_constant_per_s": {"rev-vdW-DF2": [5.5, 6.9, 7.9], "r²SCAN+rVV10": [5.3, 6.7, 7.7], "optB88-vdW": [5.2, 6.6, 7.6], "RPBE": [5.1, 6.5, 7.6], "range": [0.4, 0.4, 0.3], "range_without_RPBE": [0.3, 0.3, 0.3]}}, "backward": {"rev-vdW-DF2_zero_point_change_to_the_top_eV": -0.02, "rev-vdW-DF2_prefactor_over_the_top_at_300_°C_per_s": "9.6e+12", "log10_rate_constant_per_s": {"rev-vdW-DF2": [3.6, 5.3, 6.5], "r²SCAN+rVV10": [3.0, 4.8, 6.1], "optB88-vdW": [3.5, 5.2, 6.4], "RPBE": [3.6, 5.2, 6.4], "range": [0.6, 0.5, 0.4], "range_without_RPBE": [0.6, 0.5, 0.4]}}}, "in_rev-vdW-DF2": {"apart": {"CHCCHCCH*": "C to 1 Al and 2 Co (×2); C to 1 Al and 1 Co (×2); C to 1 Al", "CHCCHCC*": "C to 1 Al and 2 Co (×2); C to 1 Al and 1 Co (×2); C to 1 Al", "H*": "H to 2 Co"}, "along_the_path": {"before": {"eV_against_the_top_on_the_structures_mesh": -0.45, "parting_C7–H8_Å": 1.1, "bonded": "C to 1 Al and 2 Co (×2); C to 1 Al and 1 Co; C to 1 Al; C to 2 Al and 1 Co"}, "top": {"eV_against_the_top_on_the_structures_mesh": 0.0, "parting_C7–H8_Å": 1.53, "bonded": "C to 1 Al and 2 Co (×2); C to 1 Al and 1 Co (×2); C to 1 Al; H to 1 Co"}, "after": {"eV_against_the_top_on_the_structures_mesh": -0.74, "parting_C7–H8_Å": 2.88, "bonded": "C to 1 Al and 2 Co (×2); C to 1 Al and 1 Co (×2); C to 1 Al; H to 1 Al and 2 Co"}}, "at_the_top": {"bonds_to_the_slab_Å": {"C1–Co(s)": [1.99, 2.08], "C1–Al(s)": [2.24], "C3–Co(s)": [1.9], "C3–Al(s)": [2.21], "C4–Al(s)": [2.52], "C6–Co(s)": [2.13], "C6–Al(s)": [2.32], "C7–Co(s)": [1.82, 2.01], "C7–Al(s)": [2.11], "H8–Co(s)": [1.54]}, "own_bonds_Å": {"C1–H2": 1.1, "C1–C3": 1.41, "C3–C4": 1.39, "C4–H5": 1.1, "C4–C6": 1.44, "C6–C7": 1.3}, "bader_charge_e": -2.04, "bader_charges_e": {"C1": -0.59, "H2": 0.05, "C3": -0.51, "C4": -0.01, "H5": 0.07, "C6": -0.42, "C7": -0.61, "H8": -0.02}, "work_function_eV": {"clean": 5.0, "with_it": 4.43}, "d_band_centre_of_the_bonded_atoms_when_clean_eV": -0.72, "largest_move_of_a_slab_atom_Å": 0.22, "wavenumbers_cm-1": "828i 162 237 277 302 335 350 370 418 440 499 521 598 699 738 937 1006 1056 1229 1497 1729 1795 2927 3036", "structure_Å": "C1 0.00 0.00 1.40; H2 0.57 -0.43 2.24; C3 -0.51 1.31 1.48; C4 -1.31 2.17 2.21; H5 -1.83 1.86 3.12; C6 -1.59 3.45 1.61; C7 -1.44 4.66 1.15; H8 -1.32 6.14 1.51; Al(s) 1.45 -0.91 -0.04; Co(s) -1.03 -0.79 -0.11; Co(s) 0.51 1.34 -0.12; Al(s) -2.03 1.50 -0.11; Al(s) -0.08 3.69 -0.14; Co(s) -2.76 3.85 -0.12; Co(s) -1.15 6.03 -0.01"}}, "run_times": ["a search for a fragment's poses with the learned potential PET-MAD (72 atoms): 596 s on 16 vCPUs (AMD EPYC).", "a search for a step's saddles with the learned potential PET-MAD (72 atoms): 691 s on 16 vCPUs (AMD EPYC).", "rev-vdW-DF2 search for a saddle and its ends in our DFT code, with the learned potential PET-MAD choosing the steps (72 atoms): 551 s on 16 vCPUs (AMD EPYC).", "rev-vdW-DF2 relaxation of a slab in our DFT code (64 atoms): 17 s on 16 vCPUs (AMD EPYC).", "rev-vdW-DF2 single point on a slab in our DFT code, with a search for lower electronic states, 3 runs (64 to 72 atoms): 11 to 443 s each on 16 vCPUs (AMD EPYC).", "r²SCAN+rVV10 single point on a slab in our DFT code, with a search for lower electronic states, 2 runs (64 to 72 atoms): 62 to 72 s each on 16 vCPUs (AMD EPYC).", "optB88-vdW single point on a slab in our DFT code, with a search for lower electronic states, 2 runs (64 to 72 atoms): 23 to 28 s each on 16 vCPUs (AMD EPYC).", "RPBE single point on a slab in our DFT code, with a search for lower electronic states, 2 runs (64 to 72 atoms): 15 to 21 s each on 16 vCPUs (AMD EPYC).", "searches for saddles and their ends with a learned potential, and not DFT (72 atoms): 17 s on one shared H100.", "rev-vdW-DF2 force constants of an adsorbate by finite differences in our DFT code, 2 runs (72 atoms): 236 to 419 s each on 16 vCPUs (AMD EPYC, Intel Xeon)."]}